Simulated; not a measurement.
{"formula": "Au6Zn8In", "space_group": "R-3", "property": "relaxed structure and formation energy", "method": {"name": "r²SCAN", "program": "our DFT code", "known_error": "On alloys and other crystals with few anions or none in our tests, it missed measured formation enthalpies by 0.05 eV per atom and volumes by 1.5% on average. Its competing phases and elements may have used any of our builds. Put on one zero, their energies agreed within 0.13 meV per atom in nine of ten, but about one magnetic run in fifty ended in another state."}, "notes": ["A learned potential took the relaxation's first steps, and DFT finished it. No distortion of lower symmetry was looked for, except any that an order of spins or orbitals brings, so the crystal may be unstable against one.", "The values with spin–orbit coupling rest on a further run, with no atom moved. All the others leave it out. In our tests on six compounds, our DFT code and VASP differed by 0.01 eV per atom on average in the coupling's effect on the formation energy.", "The hull is built from a list of measured and predicted phases of these elements, in the same method. Most of those were relaxed by a learned potential and then loosely by DFT, which in a few left the potential's cell as it was.", "In our tests the cohesive energies of 22 transition metals missed by 0.4 eV per atom on average, and a compound carries its elements' errors in proportion.", "The states at the Fermi level are averaged over about 0.1 eV.", "A label such as Zn1 counts that element's sites, in the structure's order.", "The formation energy is relative to fcc Au, hcp Zn and tetragonal In.", "Our list of phases has no other structure of this formula, so none was compared."], "structure": {"cell": {"a": 7.584, "c": 16.07}, "sites": [["Au", "18f", 0.0004, 0.3461, 0.9428], ["Zn", "6c", 0, 0, 0.3338], ["Zn", "18f", 0.0009, 0.6705, 0.8819], ["In", "3a", 0, 0, 0]], "relaxed_in": "r²SCAN", "before_relaxation": {"source": "a calculated one from the Alexandria database", "space_group": "R-3", "cell": {"a": 7.64, "c": 16.484}, "sites": [["Au", "18f", 0.0006, 0.3463, 0.9417], ["Zn", "6c", 0, 0, 0.3341], ["Zn", "18f", 0.0001, 0.6713, 0.8817], ["In", "3a", 0, 0, 0]]}}, "values": {"formation_energy_eV_per_atom": -0.2, "energy_above_hull_meV_per_atom": 22, "cohesive_energy_eV_per_atom": 2.51, "band_gap_eV": 0.0, "states_at_fermi_level_per_eV_per_atom": 0.3, "unenhanced_sommerfeld_coefficient_mJ_per_K2_per_mol_of_atoms": 0.7, "density_g_per_cm3": 11.32, "volume_Å3_per_atom": 17.79, "magnetic_order": "none", "formation_energy_with_spin_orbit_eV_per_atom": -0.213, "band_gap_with_spin_orbit_eV": 0.0, "states_at_fermi_level_with_spin_orbit_per_eV_per_atom": 0.3, "dimensions_of_bonding": 3, "is_polar": false, "nearest_neighbours_Å": {"Au–Zn": 2.54, "Au–In": 2.78}, "neighbours": {"Au": "7 Zn at 2.54 to 2.82 Å, 1 In at 2.78 Å and 1 Au at 2.97 Å", "Zn1": "6 Au at 2.65 Å and 6 Zn at 3.17 Å", "Zn2": "5 Au at 2.54 to 2.82 Å, 5 Zn (1 at 2.94, 2 at 2.99 and 2 at 3.17 Å) and 1 In at 3.14 Å", "In": "6 Au at 2.78 Å and 6 Zn at 3.14 Å"}, "lowest_mixture_of_other_formulas": [{"formula": "AuZn", "space_group": "P2_13", "share_of_atoms": 0.567, "formation_energy_eV_per_atom": -0.232, "structure_is_by_analogy": true}, {"formula": "AuZn3", "space_group": "Pm-3n", "share_of_atoms": 0.333, "formation_energy_eV_per_atom": -0.18, "structure_is_from": "the Materials Project"}, {"formula": "AuIn2", "space_group": "Fm-3m", "share_of_atoms": 0.1, "formation_energy_eV_per_atom": -0.312, "structure_is_from": "the Materials Project"}], "energy_above_that_mixture_meV_per_atom": 22}, "notes_on_the_results": {"notes": ["The AuZn in the mixture lies 10 meV per atom below a measured form, which is in space group Pm-3m (COD 1510322).", "The relaxed crystal is itself among the listed phases, one from Alexandria.", "No lower state came from starting with parallel spins."]}, "run_times": {"relaxation_and_ground_state": ["The learned potential PET-MAD, first guess at the structure, which DFT may not use (15 atoms): 9 s on 4 vCPUs (Intel Xeon).", "Our DFT code, r²SCAN single point, 2 runs (15 atoms): 14 s (5×5×5 k-mesh, light settings) and 22 s (50 k-points, spin-polarised) on 4 vCPUs (AMD EPYC).", "Our DFT code, r²SCAN single point, 3 runs (15 atoms): from 9 s (5×5×5 k-mesh, spin-polarised, light settings) to 12 s (7×7×7 k-mesh) on 16 vCPUs (AMD EPYC), summing to 31 s.", "Our DFT code, r²SCAN relaxation, 2 runs (15 atoms, 5 steps): 14 s (162 k-points) and 22 s (7×7×7 k-mesh) on 16 vCPUs (AMD EPYC).", "Our DFT code, r²SCAN single point with band energies (15 atoms, 162 k-points, bands at 134 k-points): 19 s on 16 vCPUs (AMD EPYC).", "Our DFT code, r²SCAN single point with density of states (15 atoms, 80 k-points, 640-point k-mesh for the density of states): 13 s on 16 vCPUs (AMD EPYC).", "Our DFT code, r²SCAN+SOC single point with density of states (15 atoms, 80 k-points, 640-point k-mesh for the density of states): 47 s on 16 vCPUs (AMD EPYC).", "Together these used 42 vCPU-minutes."]}}